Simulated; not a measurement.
{"formula": "Bi2O3", "space_group": "P6_3mc", "property": "effective masses", "method": {"name": "r²SCAN without spin–orbit coupling or phonons, as the bare bands' conductivity masses, averaged over each edge's carriers at 300 K", "program": "The DFT code and BoltzTraP2 26.3.1", "known_error": "Without spin–orbit coupling, masses in compounds of Tl, Pb, Bi, Po or At can be far off, and in our tests on two lead chalcogenides were about four times the measured ones or more."}, "notes": ["A carrier's mass is the harmonic mean over directions.", "The distance to the next band is the least at one k-point, among the states within 0.1 eV of the edge.", "Spin–orbit coupling on its heavy atoms can change the masses markedly.", "The remaining notes are on the crystal's structure and ground state.", "A real form can lie above another if it is made at high pressure or temperature. DFT can also misrank two forms, as r²SCAN puts rutile above anatase, and hcp Co above bcc.", "The gap in r²SCAN is typically 20 to 30% too narrow, by our tests.", "With spin–orbit coupling a gap in r²SCAN is usually too narrow, so it needn't be nearer the real one than the gap without."], "structure": {"cell": {"a": 7.693, "c": 5.951}, "sites": [["Bi", "2b", "1/3", "2/3", 0], ["Bi", "6c", 0.1747, 0.8253, 0.5039], ["O", "6c", 0.1266, 0.8734, 0.1126], ["O", "6c", 0.4608, 0.5392, 0.7832]], "relaxed_in": "r²SCAN", "starting_structure": "a calculated one from the Materials Project"}, "values": {"electron_mass_mₑ": 0.44, "electron_masses_by_direction_mₑ": {"in the ab plane": 0.41, "along c": 0.52}, "electron_density_of_states_mass_mₑ": 0.44, "effective_density_of_conduction_states_at_300_K_per_cm3": 7.3e+18, "conduction_bottom_at": "Γ", "distance_to_the_next_conduction_band_eV": 0.09, "hole_mass_mₑ": 2.2, "hole_masses_by_direction_mₑ": {"in the ab plane": 4.2, "along c": 1.1}, "hole_density_of_states_mass_mₑ": 5.0, "effective_density_of_valence_states_at_300_K_per_cm3": 2.8e+20, "valence_top_at": "M", "distance_to_the_next_valence_band_eV": 0.14}, "ground_state": {"method": "r²SCAN", "program": "dft", "energy_above_hull_meV_per_atom": 52, "magnetic_order": "none"}, "notes_on_the_results": {"notes": ["The remaining notes are on the crystal's structure and ground state.", "The crystal lies 52 meV per atom above another structure of this formula, a measured one (COD 1526458) in space group P2_1/c."]}, "run_times": {"this_property": ["r²SCAN single point with band energies, 3 runs (20 atoms, 36 k-points): from 13 s (bands at 1 k-point) to 69 s (bands at 28 k-points) on 4 vCPUs (Intel Xeon), summing to 1.9 min.", "r²SCAN single point with band energies, 4 runs (20 atoms, 36 k-points): from 23 s (bands at 115 k-points) to 78 s (bands at 320 k-points) on 16 vCPUs, summing to 3.1 min.", "BoltzTraP2, band interpolation and Boltzmann transport (20 atoms, 5 bands, 281 irreducible k-points): 11 s on 4 vCPUs (AMD EPYC).", "Together these used 59 vCPU-minutes."]}}